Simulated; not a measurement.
{"formula": "Ca3InP3", "space_group": "Pnma", "property": "Seebeck coefficient against doping and temperature", "of": {"carriers": "electrons"}, "method": {"name": "Boltzmann equation at a constant relaxation time, on r²SCAN's bands with spin–orbit coupling", "program": "The DFT code and BoltzTraP2 26.3.1", "known_error": "In our only tests with gaps over 1 eV in r²SCAN, on three oxides and TiCoSb, whose gaps reach 2.2 eV, it fell short of all 14 measured coefficients, typically by a third. Our checks add no k-points between the lines that a note describes, so a value can occasionally be off by several times what they show, above all where many bands cross near an edge, as in a supercell."}, "notes": ["Each mass is that of one parabolic band with as many electrons and the same conductivity or Seebeck coefficient.", "While one sign of carrier conducts, the coefficient depends on how the relaxation time changes with energy, and not on its length. The second set of values has scattering in proportion to the density of states, which in doped crystals missed measurements by more, nearly always falling short, and sometimes had the wrong sign.", "Doping only moves the Fermi level in the static crystal's bands, which is crude at 10²¹ per cm³. Phonon drag and polarons are left out, and whether the crystal can be so doped or so heated isn't calculated.", "The remaining notes are on the crystal's structure and ground state.", "The gap in r²SCAN is typically 20 to 30% too narrow, by our tests."], "caution": "Some of these results are doubtful; see the notes after them.", "values": {"net_doping_per_cm3": [1e+18, 1e+19, 1e+20, 1e+21], "seebeck_coefficient_microvolt_per_K": {"300 K": [-422, -231, -86, -15], "600 K": [-520, -324, -148, -37], "900 K": [-576, -380, -193, -62]}, "seebeck_coefficient_with_scattering_by_density_of_states_microvolt_per_K": {"300 K": [-370, -182, -44, 31], "600 K": [-460, -266, -98, 35], "900 K": [-514, -318, -136, 21]}, "seebeck_coefficient_by_axis_microvolt_per_K": {"a": {"300 K": [-424, -234, -92, -4], "600 K": [-526, -331, -153, -17], "900 K": [-578, -380, -190, -41]}, "b": {"300 K": [-422, -231, -86, -15], "600 K": [-521, -325, -149, -38], "900 K": [-578, -381, -194, -62]}, "c": {"300 K": [-412, -219, -56, null], "600 K": [-489, -292, -110, null], "900 K": [-546, -351, -171, null]}}, "conductivity_over_relaxation_time_1e18_per_ohm_m_s": {"300 K": [0.079, 0.78, 7.4, 45], "600 K": [0.075, 0.75, 7.1, 42], "900 K": [0.069, 0.68, 6.5, 38]}, "conductivity_over_relaxation_time_by_axis_1e18_per_ohm_m_s": {"a": {"300 K": [0.043, 0.43, 4.3, 21], "600 K": [0.043, 0.43, 4.3, 21], "900 K": [0.04, 0.4, 3.9, 20]}, "b": {"300 K": [0.18, 1.8, 17, 110], "600 K": [0.17, 1.7, 16, 100], "900 K": [0.16, 1.6, 15, 90]}, "c": {"300 K": [0.015, 0.15, 1.1, null], "600 K": [0.012, 0.12, 0.93, null], "900 K": [0.0095, 0.093, 0.79, null]}}, "undoped_seebeck_coefficient_microvolt_per_K": {"600 K": -412, "900 K": -358}, "undoped_seebeck_coefficient_with_scattering_by_density_of_states_microvolt_per_K": {"600 K": -680, "900 K": -549}, "undoped_seebeck_coefficient_by_axis_microvolt_per_K": {"a": {"600 K": -444, "900 K": -385}, "b": {"600 K": -563, "900 K": -463}, "c": {"600 K": 547, "900 K": 391}}, "undoped_conductivity_over_relaxation_time_1e18_per_ohm_m_s": {"600 K": 1.6e-05, "900 K": 0.002}, "undoped_conductivity_over_relaxation_time_by_axis_1e18_per_ohm_m_s": {"a": {"600 K": 8.8e-06, "900 K": 0.0012}, "b": {"600 K": 3.3e-05, "900 K": 0.0043}, "c": {"600 K": 5.4e-06, "900 K": 0.00064}}, "undoped_carriers_of_each_sign_per_cm3": {"600 K": 140000000000000.0, "900 K": 2.1e+16}, "fermi_level_above_the_conduction_band_bottom_eV": {"300 K": [-0.06, 0.01, 0.13, 0.47], "600 K": [-0.18, -0.05, 0.1, 0.44], "900 K": [-0.32, -0.14, 0.07, 0.4]}, "conductivity_mass_in_electron_masses": {"300 K": [0.36, 0.36, 0.38, 0.62], "600 K": [0.38, 0.38, 0.39, 0.66], "900 K": [0.41, 0.41, 0.43, 0.74]}, "seebeck_mass_in_electron_masses": {"300 K": [0.57, 0.58, 0.65, 0.49], "600 K": [0.61, 0.62, 0.64, 0.62], "900 K": [0.64, 0.64, 0.65, 0.7]}, "highest_power_factor_over_relaxation_time_1e10_W_per_m_K2_s": {"300 K": 5.5, "600 K": 16, "900 K": 25}, "doping_at_that_power_factor_per_cm3": {"300 K": 9e+19, "600 K": 1e+20, "900 K": 2e+20}, "seebeck_coefficient_at_that_power_factor_microvolt_per_K": {"300 K": -91, "600 K": -138, "900 K": -154}, "with_a_coefficient_of_at_least_100_microvolt_per_K": {"highest_power_factor_over_relaxation_time_1e10_W_per_m_K2_s": {"300 K": 5.5}, "doping_at_that_power_factor_per_cm3": {"300 K": 7e+19}, "seebeck_coefficient_at_that_power_factor_microvolt_per_K": {"300 K": -101}}, "gap_of_these_bands_eV": 1.31}, "structure": {"cell": {"a": 12.064, "b": 4.145, "c": 13.512}, "sites": [["Ca", "4c", 0.0665, 0.25, 0.1016], ["Ca", "4c", 0.2698, 0.25, 0.2896], ["Ca", "4c", 0.3471, 0.25, 0.0053], ["In", "4c", 0.0508, 0.25, 0.7], ["P", "4c", 0.0511, 0.25, 0.367], ["P", "4c", 0.1028, 0.25, 0.8865], ["P", "4c", 0.2526, 0.25, 0.6287]], "relaxed_in": "r²SCAN", "starting_structure": "a calculated one from the Materials Project"}, "ground_state": {"method": "r²SCAN", "program": "dft", "energy_above_hull_meV_per_atom": 0, "magnetic_order": "none"}, "notes_on_the_results": {"notes": ["The bands have a gap of 1.31 eV, against a gap of 1.31 eV without spin–orbit coupling.", "The sums count the calculated bands' states within 1.2 eV of the band edges, with BoltzTraP2's limit on the Fermi function's argument (fd._FD_XMAX) set to 60. For the second set, our script finds the mean squared velocity at each energy in bins of 0.005 meV, on up to eight randomly shifted k-meshes.", "BoltzTraP2 interpolated the bands from 196 k-points that symmetry leaves distinct, and misses further points near the edges by about 2 meV. The crystal's lattice planes lie up to 13.5 Å apart, so each k-point near a band edge was put on a line of 12 across the zone, at right angles to those planes. As a check, the sums were repeated with lines of half as many, and with a Fourier series that is smoother from one line to the next, each time with other random shifts. That changes the given tables of Seebeck coefficients and conductivities by 3% or less, with a coefficient's size taken as at least 86 μV/K and at most 500. Any that it changes by over 5%, or doesn't give, is null, as is an axis's coefficient wherever its conductivity is. So is any mass or power factor that rests on one, or itself changes by over 10%, or whose best doping isn't settled.", "The undoped values hang on the gap, and the coefficient above all on the assumption that electrons and holes have the same relaxation time. At 600 and 900 K they hold only for a perfect crystal, since a real one's defects can outnumber so few carriers. At 300 K so few carriers cross the gap that they aren't given.", "The values without an axis are for grains of all orientations side by side. It can conduct under 5% as well along c as it does at best, so the coefficient there is of little use, and a few carriers of the other sign can set it.", "The highest power factor is sought among the dopings of 10¹⁷ to 10²¹ per cm³ that give the coefficient the carriers' own sign, and leave the Fermi level within 0.5 eV of the gap. At 300 K its coefficient is under 100 μV/K in size, so the carriers' own conduction of heat would leave a poor thermoelectric."]}, "run_times": {"this_property": ["r²SCAN+SOC single point with band energies, 3 runs (28 atoms, 20 k-points): from 49 s (bands at 20 k-points) to 2.0 min (bands at 76 k-points) on 16 vCPUs (AMD EPYC), summing to 4.4 min.", "r²SCAN+SOC single point with band energies (28 atoms, 20 k-points, bands at 78 k-points): 4.3 min on 16 vCPUs (Intel Xeon).", "BoltzTraP2, band interpolation and Boltzmann transport, 3 runs (28 atoms, 27 bands): from 10 s to 10 s (both of those: 196 irreducible k-points) on 4 vCPUs (Intel Xeon), summing to 30 s.", "Together these used 2.3 vCPU-hours."]}}